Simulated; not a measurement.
{"formula": "FeSi", "space_group": "P2_13", "property": "electric field gradients and quadrupole couplings", "method": {"name": "r²SCAN", "program": "dft", "known_error": "In our tests on 74 crystals, none a known magnet or with a U, 83 quadrupole couplings lay typically 10% from the measured ones, but small ones can be far off, and in four salts with nearly degenerate d orbitals Fe's Mössbauer splittings were mostly 1.6 to 3 times too large."}, "notes": ["The gradients are for atoms at rest. Vzz is the tensor's principal value of largest size.", "The remaining notes are on the crystal's structure and ground state.", "r²SCAN can give a metal moments that are too large, or that the real one lacks, and can choose the wrong order."], "caution": "Some of these results are doubtful; see the notes after them.", "structure": {"cell": {"a": 4.445}, "sites": [["Fe", "4a", 0.1109, 0.1109, 0.1109], ["Si", "4a", 0.4052, 0.4052, 0.4052]], "relaxed_in": "r²SCAN", "starting_structure": "a calculated one from the Materials Project"}, "values": {"sites": {"Fe": {"Vzz_1e21_V_per_m2": -2.43, "asymmetry": 0.61}, "Si": {"Vzz_1e21_V_per_m2": -3.28, "asymmetry": 0.3}}}, "ground_state": {"method": "r²SCAN", "program": "dft", "energy_above_hull_meV_per_atom": 0, "magnetic_order": "antiferromagnetic", "kind_of_order_is_decided_in_this_method": false}, "notes_on_the_results": {"notes": ["By Löwdin's projections, Fe's d orbitals hold 7.10 electrons, and dxy + dx²−y² − (dxz + dyz)/2 − dz² is −0.12, with z along the axis of Vzz. These counts move charge from anions to cations, so they compare only between sites with like neighbours, and to about 0.03 electron. A positive imbalance makes Vzz more positive, but uneven p orbitals, which aren't counted, often outweigh it.", "At Si, a coarser mesh of k-points may change the gradient by up to a quarter, or by 0.04 × 10²¹ V/m² where it is small.", "The gradients are those of the magnetic state, whose order, uneven filling of the orbitals or slight distortion can give a site a gradient or an asymmetry that the structure's symmetry forbids. Where it makes a site's atoms differ, the largest is given. Vzz runs from −2.43 to +2.21 at Fe and from −3.28 to −2.85 at Si.", "The remaining notes are on the crystal's structure and ground state.", "The magnetic order is undecided, since the lowest states are too close to rank with confidence.", "In its magnetic order, a distortion strains the crystal by up to 1.5% and shifts atoms by up to 0.05 Å, which is averaged out in the structure that is given."]}, "run_times": {"this_property": ["r²SCAN single point with electric field gradients, 2 runs (16 atoms, spin-polarised): 41 s (504 k-points) and 2.7 min (1,000 k-points) on 16 vCPUs.", "r²SCAN single point (16 atoms, 512 k-points, spin-polarised): 61 s on 16 vCPUs (AMD EPYC).", "Together these used 71 vCPU-minutes."]}}